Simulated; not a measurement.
{"formula": "Ta4CoP", "space_group": "P4/mcc", "property": "plasma frequency and Fermi velocity", "method": {"name": "r²SCAN", "program": "The DFT code and BoltzTraP2 26.3.1", "known_error": "In our tests on 28 metals, its plasma frequencies missed the measured ones by 13% in the median and were mostly too high, most of all in the magnets Fe and FeSn, at 1.7 and 2.6 times the measured."}, "notes": ["BoltzTraP2 interpolated the bands from 4864 irreducible k-points. The sums over the Fermi surface are at 300 K, without spin–orbit coupling. The plasma frequency is Drude's, unscreened. All electrons are taken to have one mean free path λ, which isn't calculated. Correlations that make electrons heavier are left out.", "The remaining notes are on the crystal's structure and ground state.", "A real form can lie above another if it is made at high pressure or temperature. DFT can also misrank two forms, as r²SCAN puts rutile above anatase, and hcp Co above bcc.", "r²SCAN puts the magnetic metals Cr, Fe and Co too low in energy beside many of their compounds, so one that has been made can seem unstable, most of all where that element is among its competing phases."], "structure": {"cell": {"a": 6.109, "c": 4.967}, "sites": [["Ta", "8m", 0.1566, 0.3319, 0], ["Co", "2a", 0, 0, 0.25], ["P", "2c", 0.5, 0.5, 0.25]], "relaxed_in": "r²SCAN", "starting_structure": "a calculated one from the Materials Project"}, "values": {"plasma_frequency_eV": 2.04, "rms_fermi_velocity_1e5_m_per_s": 2.34, "resistivity_times_mean_free_path_1e-16_ohm_m2": 30.9, "lowest_plasma_frequency_eV": 1.91, "highest_plasma_frequency_eV": 2.27, "resistivity_times_mean_free_path_along_best_axis_1e-16_ohm_m2": 27.5, "resistivity_times_mean_free_path_along_worst_axis_1e-16_ohm_m2": 33.0}, "ground_state": {"method": "r²SCAN", "program": "dft", "energy_above_hull_meV_per_atom": 109, "magnetic_order": "none"}, "notes_on_the_results": {"notes": ["The plasma frequency is 1.91 eV in the ab plane and 2.27 along c, with a root mean square of 2.04.", "The resistivity times λ is 33.0 × 10⁻¹⁶ Ω m² in the ab plane and 27.5 along c, with a harmonic mean of 30.9.", "The remaining notes are on the crystal's structure and ground state.", "The crystal lies 109 meV per atom above another structure of this formula, one built by analogy with a form of Ta₄CoNi, in space group I422."]}, "run_times": {"this_property": ["r²SCAN single point with band energies (12 atoms, 250 k-points, bands at 54 k-points): 17 s on 4 vCPUs (AMD EPYC).", "r²SCAN single point with band energies, 14 runs (12 atoms, 250 k-points): from 8 s (bands at 120 k-points) to 44 s (bands at 1,216 k-points) on 16 vCPUs, summing to 5.1 min.", "BoltzTraP2, band interpolation and Boltzmann transport, 5 runs (12 atoms, 8 bands): from 3 s (54 irreducible k-points) to 24 s (1,782 irreducible k-points) on 4 vCPUs (Intel Xeon), summing to 43 s.", "BoltzTraP2, band interpolation and Boltzmann transport (12 atoms, 8 bands, 4,864 irreducible k-points): 2.5 min on 32 vCPUs (AMD EPYC).", "Together these used 2.7 vCPU-hours."]}}